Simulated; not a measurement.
{"reaction": "Ga(dmap)3 → Ga(dmap)2 + dmap", "what": "Loss of dmap from tris(1-dimethylamino-2-propoxo)gallium as a radical, in the gas", "ligands": {"dmap": "1-dimethylamino-2-propoxo"}, "about": "Each species is calculated as one uncharged molecule in vacuum, in its lowest form found, whatever its form in a real solid, liquid or vapour. Molecules are chosen to fill series, and some have never been made.", "series": ["Loss of dmap from M(dmap)3 as a radical, in the gas", "Loss of X from GaX3 as a radical, in the gas"], "method": {"program": "The DFT code, in Gaussian basis sets, with all electrons and scalar relativity (X2C).", "structures": "Shapes, conformers and spins were searched with the learned potential OrbMol-v2. The lowest few of each spin were then relaxed in PBE0-D3(BJ), which also gave the harmonic vibrations. That used x2c-TZVPPall on C and H, and the energies' basis on other atoms.", "energies": "Single points on those structures, each with a search for lower electronic states, in x2c-TZVPPall (quadruple zeta from K on) with added diffuse functions, and with no counterpoise correction. Open shells are unrestricted, and so is a singlet where that lowers it. Each species has the spin that is lowest in ωB97M-V, which is the main method. ωB97M(2) is a double hybrid.", "thermal_terms": "An ideal gas at 1 bar, of rigid rotors with PBE0-D3(BJ)'s unscaled harmonic vibrations. The entropy of modes under about 100 cm⁻¹ is damped by Grimme's formula. Only one conformer counts, so entropies and free energies of floppy molecules are rough. All the methods share these terms, and the spin–orbit shift.", "charges_and_bond_orders": "Intrinsic charges and spin populations come from the DFT code's own form of intrinsic atomic orbitals, and bond orders are Wiberg–Mayer indices in similar orbitals.", "spin_orbit_coupling": "Only degenerate radicals' first-order lowering is counted, from their PBE0 orbitals, or for a free atom from the DFT code's built-in PBE atom."}, "check_against_measurements": "This reaction counts as unchecked, as the check had too few cases like it. On 36 measured main-group bond enthalpies (nearly all to H, halogens or alkyls, and none of them to Ga or In), ωB97M-V is off by a mean of 10 kJ/mol (3.1%), and passes the marks that were set beforehand.", "check_of_the_search": "Of 139 random reactions that were searched again, with 2.5 times the effort and other random starts, 0 of 263 species and 2 of 32 saddles came out over 4 kJ/mol lower. The largest fall in a barrier was 41 kJ/mol (13%). The reaction enthalpies moved by a mean of 0.1 kJ/mol (0.04%). That leaves out 1 whose repeat hadn't ended.", "products_less_reactants": {"enthalpy_at_298_K_kJ_per_mol": {"ωB97M-V": 404.5, "PBE0-D3(BJ)": 370.0, "r²SCAN-D4": 349.7, "ωB97M(2)": 406.8}, "agreement": "The 4 values agree on its sign. They span 57 kJ/mol, or 14% of ωB97M-V's.", "its_parts_kJ_per_mol": {"ωB97M-V electronic energy": 417.0, "spin–orbit shift": 0.0, "PBE0-D3(BJ) zero-point energy": -14.2, "heating to 298 K": 1.6}, "PBE0-D3(BJ)_entropy_at_298_K_J_per_mol_K": 227, "ωB97M-V_Gibbs_energy_at_1_bar_kJ_per_mol": {"298 K": 337, "500 K": 289, "700 K": 241}, "D3(BJ)_dispersion's_part_of_PBE0's_value_kJ_per_mol": 35.5}, "the_broken_bond_in_PBE0-D3(BJ)": {"ligand": "dmap", "binds": "by 1 of its 2 possible donor atoms", "distances_Å": {"Ga–O": 1.813, "Ga–N": 3.732}, "sum_of_those_bonds'_orders": 0.71, "relaxed_force_constant_N_per_m": 291, "ligand's_intrinsic_charge_e": -0.48, "ligand's_Bader_charge_e": -0.7, "electronic_energy_to_part_the_unrelaxed_fragments_kJ_per_mol": 423, "their_relaxation_afterwards_kJ_per_mol": {"the rest": -10, "the ligand": -31}}, "ceilings_on_the_rate": {"method": "A rough ceiling, as no path was searched: the equilibrium constant, times the rate at which the two products would rejoin if every collision of hard spheres 5 Å across did so, and at most kT/h. A barrier to rejoining, a change of spin or the need to line up makes the real rate lower, perhaps by powers of ten. It's the forward rate alone, in the high-pressure limit, so a small molecule at a reactor's pressure can be far slower, and a surface far faster. The rates aren't checked against measurements, and an error of 10 kJ/mol changes one 8-fold at 300 °C. The methods share their entropies, whose error can be tenfold too, and isn't in the spread.", "200 °C": {"log10_of_the_rate_per_s": {"ωB97M-V": -22.9, "PBE0-D3(BJ)": -19.1, "r²SCAN-D4": -16.9, "ωB97M(2)": -23.2}, "spread_across_methods_in_powers_of_ten": 6.3, "in_ωB97M-V": {"set_by": "the products' parting", "ΔH_kJ_per_mol": 403, "log10_of_the_prefactor_of_exp(−ΔH/RT)_per_s": 21.6}}, "300 °C": {"log10_of_the_rate_per_s": {"ωB97M-V": -15.1, "PBE0-D3(BJ)": -12.0, "r²SCAN-D4": -10.1, "ωB97M(2)": -15.3}, "spread_across_methods_in_powers_of_ten": 5.2, "in_ωB97M-V": {"set_by": "the products' parting", "ΔH_kJ_per_mol": 403, "log10_of_the_prefactor_of_exp(−ΔH/RT)_per_s": 21.6}}, "400 °C": {"log10_of_the_rate_per_s": {"ωB97M-V": -9.6, "PBE0-D3(BJ)": -6.9, "r²SCAN-D4": -5.4, "ωB97M(2)": -9.8}, "spread_across_methods_in_powers_of_ten": 4.4, "in_ωB97M-V": {"set_by": "the products' parting", "ΔH_kJ_per_mol": 401, "log10_of_the_prefactor_of_exp(−ΔH/RT)_per_s": 21.5}}}, "species": [{"species": "Ga(dmap)3", "name": "tris(1-dimethylamino-2-propoxo)gallium", "formula": "C15H36GaN3O3", "spin": "singlet", "starts_relaxed": {"by the learned potential": 44, "by DFT, until clearly higher": 3}, "in_PBE0-D3(BJ)": {"bonds_to_the_centre": [{"ligand": "dmap", "count": 1, "binds": "by 1 of its 2 possible donor atoms", "distances_Å": {"Ga–O": 1.813, "Ga–N": 3.732}, "sum_of_those_bonds'_orders": 0.71, "relaxed_force_constant_N_per_m": 291, "ligand's_intrinsic_charge_e": -0.48}, {"ligand": "dmap", "count": 1, "binds": "by 2 of its 2 possible donor atoms", "distances_Å": {"Ga–O": 1.845, "Ga–N": 2.201}, "sum_of_those_bonds'_orders": 1.01, "ligand's_intrinsic_charge_e": -0.28}, {"ligand": "dmap", "count": 1, "binds": "by 2 of its 2 possible donor atoms", "distances_Å": {"Ga–O": 1.845, "Ga–N": 2.261}, "sum_of_those_bonds'_orders": 0.96, "ligand's_intrinsic_charge_e": -0.3}], "angles_degrees": {"N–Ga–N": [163], "N–Ga–O": [81, 84, 86, 92, 98, 99], "O–Ga–O": [116, 120, 124]}, "centre's_charge_e": {"intrinsic": 1.06, "Bader": 1.92}, "dipole_moment_D": 0.97, "highest_filled_level_eV": -6.11, "orbital_gap_eV": 5.89, "zero_point_energy_kJ_per_mol": 1363.0, "entropy_at_298_K_J_per_mol_K": 730, "strongest_harmonic_infrared_bands_[cm⁻¹,km/mol]": [[640, 145], [1182, 322], [2939, 287], [3009, 342], [3115, 145]], "atoms_Å": "Ga 0.000 0.000 0.000; O 1.367 -1.080 -0.503; C 1.641 -2.375 -0.070; C 2.080 -3.209 -1.265; C 2.748 -2.407 0.978; N 2.446 -1.733 2.223; C 3.622 -1.668 3.057; C 1.343 -2.339 2.936; H 0.752 -2.853 0.366; H 1.313 -3.191 -2.040; H 2.991 -2.787 -1.695; H 2.271 -4.248 -0.987; H 3.018 -3.465 1.166; H 3.627 -1.924 0.539; H 4.429 -1.162 2.524; H 3.405 -1.102 3.966; H 3.988 -2.666 3.358; H 0.413 -2.221 2.382; H 1.210 -1.833 3.894; H 1.514 -3.412 3.139; O -0.352 1.418 -1.126; C 0.215 2.647 -0.815; C -0.711 3.776 -1.220; C 0.509 2.712 0.678; N 1.179 1.487 1.115; C 1.123 1.360 2.570; C 2.572 1.451 0.673; H 1.163 2.776 -1.364; H -1.662 3.691 -0.689; H -0.272 4.753 -0.999; H -0.913 3.725 -2.291; H 1.106 3.597 0.940; H -0.442 2.768 1.215; H 1.623 2.212 3.049; H 1.622 0.435 2.851; H 0.084 1.310 2.885; H 2.627 1.475 -0.413; H 3.015 0.518 1.014; H 3.126 2.303 1.086; O -1.075 -0.318 1.465; C -2.415 -0.624 1.247; C -3.312 0.276 2.075; C -2.767 -0.496 -0.235; N -1.696 -1.061 -1.052; C -1.840 -0.698 -2.457; C -1.648 -2.511 -0.922; H -2.607 -1.664 1.561; H -3.157 1.320 1.792; H -3.073 0.169 3.133; H -4.368 0.029 1.933; H -3.732 -0.975 -0.455; H -2.838 0.564 -0.494; H -2.757 -1.129 -2.881; H -1.855 0.385 -2.545; H -0.982 -1.077 -3.012; H -0.819 -2.899 -1.512; H -1.497 -2.794 0.118; H -2.581 -2.967 -1.279"}}, {"species": "Ga(dmap)2", "name": "bis(1-dimethylamino-2-propoxo)gallium", "formula": "C10H24GaN2O2", "spin": "doublet", "⟨S²⟩_in_ωB97M-V": 0.752, "starts_relaxed": {"by the learned potential": 32, "by DFT, until clearly higher": 1}, "in_PBE0-D3(BJ)": {"bonds_to_the_centre": [{"ligand": "dmap", "count": 2, "binds": "by 2 of its 2 possible donor atoms", "distances_Å": {"Ga–O": 1.871, "Ga–N": 2.253}, "sum_of_those_bonds'_orders": 1.02, "ligand's_intrinsic_charge_e": -0.29}], "angles_degrees": {"N–Ga–N": [167], "N–Ga–O": [83, 89], "O–Ga–O": [110]}, "centre's_charge_e": {"intrinsic": 0.59, "Bader": 1.24}, "centre's_intrinsic_spin_population": 0.74, "dipole_moment_D": 0.6, "highest_filled_level_eV": -4.3, "orbital_gap_eV": 2.97, "zero_point_energy_kJ_per_mol": 907.3, "entropy_at_298_K_J_per_mol_K": 573, "strongest_harmonic_infrared_bands_[cm⁻¹,km/mol]": [[1178, 187], [2924, 169], [3000, 162], [3009, 269], [3113, 129]], "atoms_Å": "Ga 0.000 0.000 0.000; O 1.131 1.127 -0.977; C 2.029 0.531 -1.851; C 3.365 1.252 -1.812; C 2.229 -0.944 -1.503; N 0.944 -1.601 -1.273; C 1.102 -2.871 -0.578; C 0.188 -1.774 -2.504; H 1.650 0.595 -2.887; H 4.080 0.812 -2.513; H 3.226 2.301 -2.075; H 3.785 1.204 -0.804; H 2.789 -1.006 -0.567; H 2.798 -1.463 -2.288; H 0.118 -3.296 -0.375; H 1.602 -2.695 0.372; H 1.676 -3.585 -1.183; H 0.724 -2.423 -3.209; H 0.011 -0.808 -2.975; H -0.779 -2.221 -2.273; O 0.904 -0.683 1.489; C 0.993 0.126 2.613; C 2.362 -0.006 3.255; C 0.733 1.588 2.249; N -0.450 1.709 1.398; C -1.681 1.448 2.128; C -0.506 3.001 0.729; H 0.244 -0.183 3.364; H 3.136 0.302 2.548; H 2.543 -1.046 3.528; H 2.444 0.608 4.157; H 0.629 2.208 3.151; H 1.581 1.957 1.667; H -2.525 1.502 1.441; H -1.826 2.182 2.932; H -1.657 0.449 2.560; H -0.600 3.819 1.455; H 0.394 3.130 0.131; H -1.368 3.024 0.062"}}, {"species": "dmap", "name": "1-dimethylamino-2-propoxyl radical", "formula": "C5H12NO", "smiles": "C[C@H]([O])CN(C)C", "spin": "doublet", "⟨S²⟩_in_ωB97M-V": 0.758}], "run_times": ["search over shapes, conformers and spins, with the learned potential OrbMol-v2, 3 runs (19 to 58 atoms): 47 to 1,341 s each on 4 vCPUs (AMD EPYC).", "PBE0-D3(BJ) relaxations and vibrations, in the DFT code (58 atoms): 1,536 s on 32 vCPUs (Intel Xeon).", "single points in four functionals, with PBE0's charges and bond orders, in the DFT code (58 atoms): 651 s on 32 vCPUs (Intel Xeon).", "PBE0-D3(BJ) relaxations and vibrations, in the DFT code (39 atoms): 953 s on 16 vCPUs (AMD EPYC).", "single points in four functionals, with PBE0's charges and bond orders, in the DFT code (39 atoms): 257 s on 16 vCPUs (AMD EPYC).", "PBE0-D3(BJ) relaxations and vibrations, in the DFT code (19 atoms): 68 s on 8 vCPUs (AMD EPYC).", "single points in four functionals, with PBE0's charges and bond orders, in the DFT code (19 atoms): 81 s on 8 vCPUs (AMD EPYC).", "PBE0-D3(BJ) single points of the two unrelaxed fragments, in the DFT code (39 atoms): 21 s on 16 vCPUs (AMD EPYC)."]}